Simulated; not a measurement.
{"formula": "C10H10N4O", "space_group": "P-1", "property": "Bader charges", "method": {"name": "r²SCAN+rVV10, with Bader's analysis of the density", "program": "our DFT code", "known_error": "In our tests on over 100 crystals, our DFT code's and VASP's mean charges of an element differed by 0.01 e in the median, and by about 0.3 e at most, in perchlorates, where our DFT code's match a calculation with all the electrons."}, "notes": ["Sites are numbered by element in the order of the structure's list, and are given only where an element's atoms differ by 0.05 e or more.", "A Bader charge is not an oxidation state: in a salt it's usually smaller, and in an alloy it also counts how the atoms share the space.", "Our own script averages the atoms' charges, and gives any maximum of the density on a bond between two like atoms of a non-metal or metalloid to those atoms.", "The remaining notes are on the crystal's structure and ground state.", "In a crystal of molecules, the gap in r²SCAN+rVV10 was typically 35 to 45% narrower than by G₀W₀ in our tests."], "structure": {"cell": {"a": 6.979, "b": 7.68, "c": 9.109, "alpha": 109.13, "beta": 104.21, "gamma": 94.38}, "sites": [["C", "2i", 0.004, 0.2915, 0.1808], ["C", "2i", 0.0356, 0.0702, 0.3188], ["C", "2i", 0.0439, 0.8865, 0.8193], ["C", "2i", 0.1294, 0.4307, 0.3221], ["C", "2i", 0.1602, 0.2049, 0.4591], ["C", "2i", 0.182, 0.6176, 0.3279], ["C", "2i", 0.2053, 0.3866, 0.4621], ["C", "2i", 0.3258, 0.5385, 0.6013], ["C", "2i", 0.469, 0.9675, 0.2227], ["C", "2i", 0.4714, 0.8307, 0.7383], ["H", "2i", 0.0023, 0.0716, 0.6865], ["H", "2i", 0.0531, 0.6724, 0.9254], ["H", "2i", 0.1257, 0.6495, 0.2192], ["H", "2i", 0.1424, 0.9957, 0.9265], ["H", "2i", 0.2232, 0.1718, 0.5659], ["H", "2i", 0.3071, 0.4197, 0.8672], ["H", "2i", 0.3125, 0.3187, 0.9905], ["H", "2i", 0.3532, 0.9078, 0.107], ["H", "2i", 0.416, 0.9424, 0.3183], ["H", "2i", 0.403, 0.1044, 0.7888], ["O", "2i", 0.2216, 0.3543, 0.9097], ["N", "2i", 0.2898, 0.7568, 0.455], ["N", "2i", 0.3562, 0.7116, 0.5889], ["N", "2i", 0.4176, 0.5509, 0.7501], ["N", "2i", 0.4911, 0.2657, 0.1651]], "relaxed_in": "r²SCAN+rVV10", "starting_structure": "a measured one from the Crystallography Open Database"}, "values": {"mean_charges_e": {"C": 0.26, "H": 0.19, "O": -1.25, "N": -0.81}, "charges_of_unlike_sites_e": {"C1": -0.02, "C2": -0.03, "C3": -0.03, "C4": 0.0, "C5": -0.01, "C6": 0.64, "C7": 0.0, "C8": 0.99, "C9": 0.0, "C10": 1.04, "H1": 0.1, "H2": 0.1, "H3": 0.13, "H4": 0.07, "H5": 0.08, "H6": 0.61, "H7": 0.61, "H8": 0.05, "H9": 0.09, "H10": 0.07, "N1": -0.74, "N2": -0.94, "N3": -0.77, "N4": -0.78}, "mean_basin_volumes_Å3": {"C": 9.4, "H": 5.2, "O": 20.4, "N": 13.2}}, "ground_state": {"method": "r²SCAN+rVV10", "program": "our DFT code", "energy_above_hull_meV_per_atom": 221, "magnetic_order": "none"}, "notes_on_the_results": {"notes": ["The remaining notes are on the crystal's structure and ground state.", "Its volume ends 8% smaller than in the measured structure from which it began. The calculation leaves out thermal and zero-point expansion."]}, "run_times": {"this_property": ["Our DFT code, r²SCAN+rVV10 single point with Bader charges (50 atoms, 112 k-points): 38 s on 16 vCPUs (Intel Xeon)."]}}